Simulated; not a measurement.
{"formula": "TlCoScF6", "space_group": "C2/m", "property": "Bader charges", "method": {"name": "r²SCAN+U (U = 2.3 eV on Co), with Bader's analysis of the density", "program": "our DFT code", "known_error": "In our tests on over 100 crystals, our DFT code's and VASP's mean charges of an element differed by 0.01 e in the median, and by about 0.3 e at most, in perchlorates, where our DFT code's match a calculation with all the electrons."}, "notes": ["A Bader charge is not an oxidation state: in a salt it's usually smaller, and in an alloy it also counts how the atoms share the space.", "Our own script averages the atoms' charges, and gives any maximum of the density on a bond between two like atoms of a non-metal or metalloid to those atoms.", "The values leave out spin–orbit coupling.", "The remaining notes are on the crystal's structure and ground state.", "In our tests on five chlorides and bromides, the gap in r²SCAN with a U was up to 1.5 eV too narrow. We have tested no fluoride, whose gap may be several eV too narrow.", "With spin–orbit coupling a gap in r²SCAN+U is usually too narrow, so it needn't be nearer the real one than the gap without.", "r²SCAN+U can choose the wrong magnetic order, or give one to a crystal that really has none.", "With a U, an order of the d orbitals can distort a crystal far more than it really does."], "values": {"mean_charges_e": {"Tl": 0.9, "Co": 1.56, "Sc": 2.25, "F": -0.79}, "mean_basin_volumes_Å3": {"Tl": 34.5, "Co": 9.1, "Sc": 8.1, "F": 15.4}}, "structure": {"cell": {"a": 13.239, "b": 7.371, "c": 7.633, "beta": 125.2}, "sites": [["Tl", "4i", 0.4502, 0, 0.7035], ["Co", "4e", 0.25, 0.25, 0], ["Sc", "2a", 0, 0, 0], ["Sc", "2c", 0, 0, 0.5], ["F", "4i", 0.0658, 0, 0.3159], ["F", "4i", 0.3176, 0, 0.0612], ["F", "8j", 0.1173, 0.1998, 0.0537], ["F", "8j", 0.1171, 0.1999, 0.682]], "relaxed_in": "r²SCAN+U (U = 2.3 eV on Co)", "starting_structure": "a calculated one from the Alexandria database"}, "ground_state": {"method": "r²SCAN+U", "program": "our DFT code", "energy_above_hull_meV_per_atom": 31, "magnetic_order": "antiferromagnetic"}, "notes_on_the_results": {"notes": ["The basins leave out 5% of the cell, where the density is under 0.001 electrons per bohr³.", "The remaining notes are on the crystal's structure and ground state.", "The crystal's relaxation began in space group Imma with 18 atoms in the primitive cell, and didn't keep that symmetry."]}, "run_times": {"this_property": ["Our DFT code, r²SCAN+U single point with Bader charges (18 atoms, 5×5×5 k-mesh, spin-polarised): 60 s on 16 vCPUs (Intel Xeon)."]}}